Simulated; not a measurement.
{"formula": "Cd3CoCl8", "space_group": "R-3m", "property": "altermagnetism and spin splitting", "method": {"name": "r²SCAN+U+rVV10 (U = 2.3 eV on Co)", "program": "dft", "known_error": "Its classing of a given order agreed with a second analysis for all 137 antiferromagnets in our tests, so it is as sure as the calculated order and structure."}, "notes": ["The remaining notes are on the crystal's structure and ground state.", "In our tests on five chlorides and bromides, the gap in r²SCAN with a U was up to 1.5 eV too narrow.", "r²SCAN+U+rVV10 can choose the wrong magnetic order, or give one to a crystal that really has none."], "values": {"is_altermagnet": false, "largest_spin_moment_within_a_sphere_μB": 2.69}, "structure": {"cell": {"a": 7.543, "c": 17.402}, "sites": [["Cd", "9d", 0.5, 0, 0.5], ["Co", "3b", 0, 0, 0.5], ["Cl", "6c", 0, 0, 0.2496], ["Cl", "18h", 0.1574, 0.8426, 0.5798]], "relaxed_in": "r²SCAN+U+rVV10 (U = 2.3 eV on Co)", "starting_structure": "a calculated one from the Alexandria database"}, "ground_state": {"method": "r²SCAN+U+rVV10", "program": "dft", "energy_above_hull_meV_per_atom": 11, "magnetic_order": "antiferromagnetic"}, "notes_on_the_results": {"notes": ["In the calculated order, spins are opposed in 2/3 of the Co–Co pairs at 7.25 Å and in 2/3 at 7.54 Å. The real crystal's pattern can be another.", "It isn't an altermagnet, since a translation takes one spin's atoms to the other's, which makes the two spins' bands the same at every k-point. None of the orders that were searched is one.", "The remaining notes are on the crystal's structure and ground state.", "The crystal's relaxation began in space group C2/m with 12 atoms in the primitive cell, and ended within 0.03 Å of the higher symmetry of space group R-3m.", "The spins lie 7.3 Å or more apart and hardly couple, so they would be paramagnetic at all but the lowest temperatures."]}}